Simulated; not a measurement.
{"formula": "ZrOsP", "space_group": "Pnma", "property": "optical response and colour of a metal", "method": {"name": "r²SCAN", "program": "our DFT code", "known_error": "In our tests on 21 metals, its reflectance near 633 nm missed the measured one by 4 percentage points in the median, but by 19 to 28 in copper, TiN and AuAl₂, and in an earlier test by 38 in VN."}, "notes": ["The spectrum is that of independent particles, without local fields or spin–orbit coupling. The free electrons' damping isn't calculated, but taken as 0.1 eV. The transitions between bands are smeared by 0.1 eV, and their lifetimes, which would smooth peaks and dips, are left out.", "A reflectance is a flat surface's at normal incidence, and the colour is that of its mirror reflection in daylight. They and ε are means over polarisations. The film is free-standing and has that mean ε, and the sunlight is AM1.5G. The sphere is far smaller than the wavelength, and a value for a range is a mean over photon energy.", "The lowest plasmon is taken as the first energy at which ε₁ rises through zero with an ε₂ under 2, or under 5 if that zero is sharp. The strongest peak of energy loss can lie far higher. Over 8 eV ε₁ often grazes zero, so the plasmon can be many eV wide, and another zero could have counted. Its energy hasn't been tested against measurement."], "structure": {"cell": {"a": 6.457, "b": 3.913, "c": 7.3}, "sites": [["Zr", "4c", 0.0195, 0.25, 0.1789], ["Os", "4c", 0.1522, 0.25, 0.561], ["P", "4c", 0.2781, 0.25, 0.8777]], "relaxed_in": "r²SCAN", "starting_structure": "a calculated one from the Materials Project"}, "values": {"unscreened_plasma_energy_of_free_electrons_eV": 3.0, "least_unscreened_plasma_energy_over_polarisations_eV": 2.69, "polarisation_of_plasmon_and_onset": "along c", "lowest_plasmon_eV": 21.95, "interband_onset_eV": null, "reflectance_percent": {"450 nm": 49, "550 nm": 51, "633 nm": 53, "650 nm": 54}, "permittivity_at_633_nm": {"ε1": 9.9, "ε2": 25}, "interband_ε2": {"0.5 eV": 21, "0.75 eV": 21, "1 eV": 10, "1.25 eV": 14, "1.5 eV": 23, "2 eV": 23, "3 eV": 18, "5 eV": 13}, "colour_CIELAB": {"L*": 76, "a*": 1, "b*": 2, "C*": 2}, "sunlight_absorbed_by_an_opaque_piece_percent": 50, "daylight_through_a_10_nm_film_percent": 20, "width_of_hyperbolic_range_eV": 0.0, "absorption_of_a_small_sphere_in_water_um2_per_um3": {"400 to 700 nm": 10, "700 to 1350 nm": 3.0}, "mean_interband_ε2_from_800_to_2500_nm": 17}, "ground_state": {"method": "r²SCAN", "program": "our DFT code", "energy_above_hull_meV_per_atom": 11, "magnetic_order": "none"}, "notes_on_the_results": {"notes": ["The free electrons' plasma energy is 3.00 eV (2.7 along a, 2.7 along b and 3.5 along c). The plasmon is given for light polarised along c, where the crystal conducts best. That polarisation's ε₁ first rises through zero at 1.00 eV, but with an ε₂ of 13 that is too damped to count as a plasmon. The lowest zero that is sharp, or has little loss, is the plasmon at 21.95 eV.", "Up to 8 eV, the mean ε₂ of the transitions between bands has a local peak of 28 at 1.8 eV. For light polarised along c, the ε₂ of the transitions between bands is already over 1 at 0.3 eV, the lowest energy that is looked at, so no onset is given. A clear window, in which it stays under 1 just above the plasmon, is looked for only where the plasmon lies under 5 eV.", "At 633 nm, depending on the polarisation, it reflects 54% along a, 51% along b and 53% along c, a contrast of 3 points.", "The absorption of a small sphere of it in water has no strong, clear peak between 0.5 and 5 eV, but rises to 33 μm² per μm³ by 5 eV. The sphere's plasmon needs ε₁ near −3.5 and a small ε₂.", "From 5.03 eV to 7.49 eV, ε₁ is negative for one polarisation and positive for another, and that is the widest of several such stretches. But to count as hyperbolic it has to be larger in size than ε₂ in both, and no such range is 0.05 eV wide. Within that stretch it comes nearest at 7.04 eV, where ε is −0.31 + 7.9i along a, −1.7 + 11i along b and 1.6 + 9.1i along c.", "The remaining notes are on the crystal's structure and ground state.", "An estimate puts this formula's other structure higher. It rests on a stored DFT result in VASP's r²SCAN, shifted by a fit to the scale of our DFT code's r²SCAN. Only the shift depends on a structure that a learned potential relaxed."]}, "run_times": {"this_property": ["Our DFT code, r²SCAN single point with independent-particle optics (12 atoms, 320 k-points, 97 empty bands): 43 min on 4 vCPUs (AMD EPYC)."]}}